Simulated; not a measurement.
{"formula": "Y3MoO6", "space_group": "R-3", "property": "lattice thermal conductivity", "of": {"temperature_K": 600}, "method": {"name": "the phonons' Boltzmann equation with three-phonon, four-phonon and isotope scattering but none by spins, and wave-like tunnelling between branches, on forces from r²SCAN+U", "program": "The DFT code, phono3py 4.13 and FourPhonon 1.3, with our own scripts for the force constants", "known_error": "In our test of r²SCAN near 300 K on 44 crystals that are bonded in three dimensions, it lay typically 13% above single crystals' measured values and 50% above polycrystals', and one in ten was off by a factor of 2. None of those was a metal or a magnet, or held hydrogen."}, "notes": ["The crystal is taken as perfectly ordered, and any mixing of its elements on one kind of site, as in a solid solution, would usually lower the conductivity, and greatly if their masses differ widely.", "The conductivity is a mean over directions, for the perfect lattice as it is at 0 K, whether or not that survives to this temperature.", "The force constants were fitted to the forces in 36 randomly displaced supercells, with Born charges found by perturbation theory with PBEsol+U, on the crystal as relaxed in that, with a U of 4.38 eV on Mo.", "The strongest bonds set the cubic forces' share, which says little of a loosely held atom.", "The carriers' medians are weighted by the heat that each mode carries, and that of the free path needn't be the product of the other two. These medians follow whichever modes still carry the heat, so more scattering can raise them.", "Branches are counted from the lowest at each wavevector.", "The phonons' mesh has 375 wavevectors, and a listed mode's share of the heat is that of all its equivalent wavevectors together. The modes nearest Γ also stand for the longer waves that the mesh misses, so their shares, and those of the lowest frequencies, depend on the mesh.", "Tunnelling between branches is in the conductivity, and is left out of the shares of the heat and of the medians.", "The grains' walls are taken to scatter every phonon. The values by axis within one grain have the bulk crystal's tunnelling.", "An element's sites are numbered in the order in which the structure lists them.", "The heat capacity and the diffusivity too are the vibrations' alone.", "Wavevectors q are in the reciprocal axes of the conventional cell.", "The remaining notes are on the crystal's structure and ground state.", "The gap in r²SCAN+U may be too narrow, but a U on Mo or W can also open a gap in a crystal that is really a metal.", "r²SCAN+U can choose the wrong magnetic order, or give one to a crystal that really has none."], "structure": {"cell": {"a": 9.478, "c": 10.968}, "sites": [["Y", "18f", 0.041, 0.2665, 0.2057], ["Mo", "3a", 0, 0, 0], ["Mo", "3b", 0, 0, 0.5], ["O", "18f", 0.0266, 0.2121, 0.4039], ["O", "18f", 0.0279, 0.1859, 0.8767]], "relaxed_in": "r²SCAN+U (U = 2.7 eV on Mo)", "starting_structure": "a calculated one from the Alexandria database"}, "values": {"conductivity_W_per_m_K": 7.2, "conductivity_by_axis_W_per_m_K": {"a": 7.7, "b": 7.7, "c": 6.4}, "isotopically_pure_conductivity_W_per_m_K": 7.3, "conductivity_in_100_nm_grains_W_per_m_K": 4.7, "conductivity_by_axis_within_one_100_nm_grain_W_per_m_K": {"a": 5.0, "b": 5.0, "c": 4.1}, "frequency_below_which_heat_is_carried_in_100_nm_grains_cm-1": {"50%": 84, "90%": 201}, "percent_of_heat_by_the_lowest_three_branches_in_100_nm_grains": 66, "lattice_thermal_diffusivity_mm2_per_s": 2.6, "isochoric_heat_capacity_MJ_per_m3_K": 2.74, "heat_carriers": {"median_free_path_nm": 46, "median_speed_km_per_s": 3.2, "median_lifetime_ps": 13, "percent_of_heat_capacity_that_carries_half_the_heat": 0.64}, "frequency_below_which_heat_is_carried_cm-1": {"50%": 67, "90%": 167}, "percent_of_heat_by_frequency_cm-1": {"0 to 25": 5, "25 to 50": 25, "50 to 75": 32, "75 to 100": 13, "100 to 125": 9, "125 to 150": 5, "150 to 175": 3, "175 to 200": 3, "200 to 225": 2, "over 225": 4}, "percent_of_heat_by_branch": {"1": 25, "2": 29, "3": 24, "4": 3, "5": 2, "6": 2, "7 to 60": 15}, "modes_that_carry_the_most_heat": [{"branch": 3, "at": "q = (1/5, 0, 0)", "equivalent_wavevectors": 6, "frequency_cm-1": 56, "speed_km_per_s": 6.7, "lifetime_ps": 21, "percent_of_heat": 6.5}, {"branch": 2, "at": "q = (1/5, 0, 0)", "equivalent_wavevectors": 6, "frequency_cm-1": 31, "speed_km_per_s": 3.8, "lifetime_ps": 53, "percent_of_heat": 5.2}, {"branch": 1, "at": "q = (1/5, 0, 0)", "equivalent_wavevectors": 6, "frequency_cm-1": 27, "speed_km_per_s": 3.2, "lifetime_ps": 56, "percent_of_heat": 4.1}, {"branch": 3, "at": "q = (0, 1/5, 1/5)", "equivalent_wavevectors": 6, "frequency_cm-1": 68, "speed_km_per_s": 6.6, "lifetime_ps": 16, "percent_of_heat": 3.8}, {"branch": 3, "at": "q = (1/5, 0, 1/5)", "equivalent_wavevectors": 6, "frequency_cm-1": 68, "speed_km_per_s": 6.5, "lifetime_ps": 12, "percent_of_heat": 3.0}, {"branch": 2, "at": "q = (1/5, 0, 1/5)", "equivalent_wavevectors": 6, "frequency_cm-1": 37, "speed_km_per_s": 3.6, "lifetime_ps": 38, "percent_of_heat": 2.8}, {"branch": 2, "at": "q = (0, 0, 1/5)", "equivalent_wavevectors": 2, "frequency_cm-1": 20, "speed_km_per_s": 3.3, "lifetime_ps": 130, "percent_of_heat": 2.5}, {"branch": 1, "at": "q = (0, 0, 1/5)", "equivalent_wavevectors": 2, "frequency_cm-1": 20, "speed_km_per_s": 3.3, "lifetime_ps": 130, "percent_of_heat": 2.5}], "heat_capacity_weighted_anharmonic_linewidth_percent_of_frequency": 2.5, "cubic_forces_at_classical_thermal_displacements_percent_of_harmonic": 21, "four_phonon_percent_of_heat_carrying_phonons_scattering": 5, "tunnelling_percent_of_conductivity": 9}, "ground_state": {"method": "r²SCAN+U", "program": "dft", "energy_above_hull_meV_per_atom": 0, "magnetic_order": "antiferromagnetic"}, "notes_on_the_results": {"notes": ["The forces are those of the antiferromagnetic state that was calculated, at 0 K. Its spins or orbitals then have less symmetry than the crystal, so the fit averages the force constants over their domains, and misses the harmonic forces by 0.2%. Heat that the spins carry is left out, and so is their scattering of phonons. That scattering would lower the lattice's part, above all where the spins are disordered. In our test at 300 K, MnF₂, MnO and MnTe, and NiO and Fe₂O₃ with a U, came out at 0.7 to 1.4 times their measured conductivities, but Cr₂O₃ at 3.4 times.", "The conductivity would be 5% higher without four-phonon scattering, and unchanged in the relaxation-time approximation.", "Our own correction for the longest sound waves, which phono3py's mesh samples poorly, gives 15% of the conductivity.", "Tunnelling isn't calculated again for the mean values without four-phonon scattering, with one isotope of each element and in grains, but is held at 0.65 W/(m K).", "By the fitted force constants, the lowest optical mode at Γ is 113 cm⁻¹, with 69% of its kinetic energy on Y, 17% on O (11% on O2) and 14% on Mo (12% on Mo1); and the lowest mode of the waves that double the cell, at q = (1/2, 0, 1/2), is 73 cm⁻¹, with 63% of its kinetic energy on Y, 19% on Mo (19% on Mo2) and 18% on O (13% on O1).", "A separate calculation of its harmonic spectrum, by frozen waves, found no imaginary mode at its own wavevectors."]}, "run_times": {"this_property": ["Drawing of randomly displaced supercells: 4 s on 4 vCPUs (AMD EPYC).", "r²SCAN+U single point, 40 runs (spin-polarised): from 27 s (120 atoms, 2 k-points) to 4.5 min (200 atoms, 4 k-points) on 16 vCPUs (AMD EPYC), summing to 69 min.", "PBEsol+U single point, 2 runs (40 atoms, spin-polarised): 27 s (4×4×4 k-mesh) and 45 s (3×3×3 k-mesh) on 16 vCPUs (AMD EPYC).", "PBEsol+U relaxation (40 atoms, 3×3×3 k-mesh, spin-polarised, 6 steps): 72 s on 16 vCPUs (AMD EPYC).", "PBEsol+U single point with band energies, 2 runs (40 atoms, 4×4×4 k-mesh, spin-polarised): 37 s (bands at 6 k-points) and 64 s (bands at 38 k-points) on 16 vCPUs (AMD EPYC).", "PBEsol+U DFPT permittivity and Born charges with their ground state (40 atoms, 3×3×3 k-mesh, spin-polarised): 5.9 min on 16 vCPUs (AMD EPYC).", "phono3py and FourPhonon, phonon Boltzmann transport with three-phonon scattering and randomly sampled four-phonon processes, after a fit of force constants to given forces (20 atoms, 375 three-phonon q-points): 4.0 min on 16 vCPUs (AMD EPYC).", "Together these used 22 vCPU-hours."]}}